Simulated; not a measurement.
{"material": "GaN with B on 4.17% of the cation sites, as a (0001) film at -2% biaxial strain", "series": ["GaN with 2 B on cation sites, in a cell of 48 formula units, as a film: the strain changes", "GaN with n B on cation sites, in a cell of 48 formula units, as a film at -2% strain: the number n changes"], "method": "Plane-wave PAW DFT in our DFT code, with static nuclei, in a neutral periodic cell of 48 formula units, Ga46B2N48. Structures were searched with the learned potential PET-MAD, which also proposed the steps, and relaxed on r²SCAN+rVV10's forces at the k-point (¼, ¼, ¼). Values in r²SCAN, PBEsol and LDA are each relaxed again in that functional, on its own lattice, and HSE06's are single points on the r²SCAN+rVV10 structures. Energies, gaps and charges are taken on four k-points that include Γ, after a search for lower electronic states, which also tries spin in the main method, and in the others if the gap is narrow. A gap is between the last filled and the first empty level there, a defect's included. The smooth cutoff is centred at 570 eV, or 510 eV in HSE06. The film is a bulk cell with no surfaces, whose plane is held at this strain from the same composition's stress-free wurtzite phase (positive is tensile). Its height is free. The cations are in one fixed quasi-random arrangement. Coordinations are Hoppe's effective ones, with their weighted bond lengths. The dopants' and vacancies' sites aren't searched again in the reversed state, so it can differ in energy. Uniform reversal is a climbing elastic band on which the columns of atoms along c are held in step. The atoms are otherwise free. A barrier is its top over the starting state. That top wasn't tested for a second unstable direction, so a lower way may lie beside it. The polarisation is half the charge that a reversal moves along c, by Berry phases. Those phases, and the images' and the reversed state's energies, are at (¼, ¼, ¼). The steepest slope is the field along c at which the band's own path would run downhill throughout. Nothing is relaxed in a field, so it only estimates the intrinsic coercive field. Real films switch by nuclei and moving walls, at lower fields. The free path holds no atoms, and its barrier depends on the cell's size. It was searched with PET-MAD, on which its way between the saddles rests. The other methods have only the saddle that is highest in the main one.", "known_errors": ["The checks against measurements give mean differences, for r²SCAN+rVV10 unless another method is named. Our marks were set beforehand. A value's is in brackets, and changes between compositions or stresses have to be within 50% of their size, with 80% going the right way.", "The polarisation, against the remanent one of AlScN, AlBN, AlYN, AlGdN, GaScN and ZnMgO films: 7% off on 15 values (mark 10%); the changes are 37% off; 6 of 6 go the right way. This met our marks.", "The steepest slope of a uniform reversal's energy against its polarisation, in stress-free cells, against alloy films' coercive fields: 4.0 times as large on 9 values (mark 50%). This missed our marks. In clamped AlScN it's 6 times. Films switch by nuclei and moving walls.", "That slope's relative changes, against those of coercive fields: the changes are 39% off; 12 of 14 go the right way. This met our marks.", "Barriers have no measured values. Other dopants weren't checked, nor the effects of vacancies.", "VASP's r²SCAN+rVV10 differs by 1% on 6 barriers (of 228 meV per formula unit on average).", "In undoped crystals, on 24 barriers (of 409 meV per formula unit on average), the differences from the RPA are 3% for r²SCAN+rVV10, 4% for r²SCAN, 8% for PBEsol, 4% for LDA and 2% for HSE06.", "The free path is searched twice, the second time harder, and the lower sound one is kept. ", "Our DFT code warns that the Berry phases' mesh is coarse, but 2×2×4 k-points changed 7 polarisations by 0.2% at most.", "Another quasi-random arrangement of the dopants changed 12 uniform barriers by 4% on average, and 19 meV per formula unit at most."], "starting_state": {"r²SCAN+rVV10": {"a_A": 3.088, "c_A": 5.184, "c_over_a": 1.679, "mean_u": 0.3716, "least_and_most_buckling_of_a_column_A": [0.63, 0.8], "volume_per_cation_site_A3": 21.4, "by_element": {"Ga": {"coordination": 4.0, "bond_A": 1.922, "bader_charge_e": 1.67}, "B": {"coordination": 4.0, "bond_A": 1.637, "bader_charge_e": 2.23}, "N": {"coordination": 3.8, "bond_A": 1.897, "bader_charge_e": -1.7}}, "mean_stress_in_the_plane_GPa": -10.0}, "gap_eV": {"r²SCAN+rVV10": 2.54, "HSE06": 3.46}}, "uniform_reversal": {"by the layered hexagonal structure": {"motion": "Each buckled layer flattens, and buckles the other way.", "barrier_meV_per_formula_unit": {"r²SCAN+rVV10": 631.1, "r²SCAN": 604.3, "PBEsol": 600.9, "LDA": 638.3, "HSE06": 615.9}, "polarisation_uC_per_cm2": {"r²SCAN+rVV10": 144.9, "r²SCAN": 144.0, "PBEsol": 144.5, "LDA": 147.6}, "steepest_slope_as_a_field_there_and_back_MV_per_cm": {"r²SCAN+rVV10": [49.4, 49.5], "r²SCAN": [51.4, 51.4], "PBEsol": [47.9, 47.7], "LDA": [51.6, 51.7]}, "reversed_state's_energy_meV_per_formula_unit": {"r²SCAN+rVV10": 0.0, "r²SCAN": 0.0, "PBEsol": 0.0, "LDA": 0.0}, "r²SCAN+rVV10": {"anions'_mean_travel_against_the_cations_A": 1.332, "effective_charge_of_an_anion_over_that_travel_e": -2.91, "images": {"charge_switched_uC_per_cm2": [0.0, 1.6, 10.8, 29.9, 58.4, 96.9, 145.0, 190.3, 228.4, 258.0, 278.2, 288.0, 289.8], "energy_meV_per_formula_unit": [0.0, 7.8, 53.5, 171.9, 354.0, 545.0, 632.0, 554.4, 372.2, 185.3, 58.1, 8.5, 0.0], "largest_force_left_eV_per_A": 0.04}}, "top": {"r²SCAN+rVV10": {"a_A": 3.088, "c_A": 5.459, "c_over_a": 1.768, "mean_u": 0.5001, "least_and_most_buckling_of_a_column_A": [0.0, 0.0], "volume_per_cation_site_A3": 22.54, "by_element": {"Ga": {"coordination": 3.1, "bond_A": 1.828, "bader_charge_e": 1.68}, "B": {"coordination": 3.0, "bond_A": 1.46, "bader_charge_e": 2.29}, "N": {"coordination": 2.9, "bond_A": 1.784, "bader_charge_e": -1.71}}, "mean_stress_in_the_plane_GPa": -23.7}, "gap_eV": {"r²SCAN+rVV10": 2.59, "HSE06": 3.46}}}}, "lowest_free_path_found": {"search": "PET-MAD relaxed 10 paths, towards 1 reversed state. The one that was kept, by its r²SCAN+rVV10 top, began as the route by the layered hexagonal structure, taken by single columns. It has 21 high summits in PET-MAD, of which r²SCAN+rVV10 refined 1.", "barrier_meV_per_formula_unit": {"r²SCAN+rVV10": 126.1, "r²SCAN": 118.8, "PBEsol": 118.0, "LDA": 127.0, "HSE06": 115.9}, "r²SCAN+rVV10": {"barrier_eV_per_cell": 6.05, "barrier_over_the_lowest_uniform_one": 0.2, "columns_at_the_top": {"under a fifth of the way": 10, "on their way": 1, "over four fifths of the way": 13}}, "top": {"r²SCAN+rVV10": {"a_A": 3.088, "c_A": 5.303, "c_over_a": 1.717, "mean_u": 0.5169, "least_and_most_buckling_of_a_column_A": [-0.84, 0.84], "volume_per_cation_site_A3": 21.89, "by_element": {"Ga": {"coordination": 3.9, "bond_A": 1.914, "bader_charge_e": 1.68}, "B": {"coordination": 3.9, "bond_A": 1.618, "bader_charge_e": 2.25}, "N": {"coordination": 3.8, "bond_A": 1.887, "bader_charge_e": -1.7}}, "mean_stress_in_the_plane_GPa": -11.5}, "gap_eV": {"r²SCAN+rVV10": 2.57, "HSE06": 3.49}}}, "changes": {"from": "GaN with B on 4.17% of the cation sites, as a (0001) film at 0% biaxial strain", "the barrier to uniform reversal by the layered hexagonal structure, in meV per formula unit": {"r²SCAN+rVV10": 92.2, "r²SCAN": 78.2, "PBEsol": 83.8, "LDA": 92.3, "HSE06": 83.1, "methods_agree_on_the_sign": "yes"}, "the barrier on the lowest free path found, in meV per formula unit": {"r²SCAN+rVV10": 10.3, "r²SCAN": 9.3, "PBEsol": 9.6, "LDA": 10.7, "HSE06": 8.8, "methods_agree_on_the_sign": "yes"}, "the polarisation that reverses by the layered hexagonal structure, in μC/cm²": {"r²SCAN+rVV10": 8.4, "r²SCAN": 8.1, "PBEsol": 8.4, "LDA": 8.6, "methods_agree_on_the_sign": "yes"}}, "r²SCAN+rVV10_structure_at_the_top_by_the_layered_hexagonal_structure": {"cell_A": [[9.263, 0.0, 0.0], [0.0, 10.696, 0.0], [0.0, 0.0, 10.917]], "fractional_positions": {"Ga": "0.9951 0.9965 0.9674; 0.1596 0.2531 0.9577; 0.9969 0.1649 0.2395; 0.1692 0.4078 0.2366; 0.0048 0.9976 0.4563; 0.1762 0.2371 0.4678; 0.9988 0.1667 0.6958; 0.1688 0.4195 0.6880; 0.0012 0.5000 0.9901; 0.1612 0.7500 0.9804; 0.9952 0.6690 0.2293; 0.1724 0.9235 0.2213; 0.0031 0.5017 0.4460; 0.1758 0.7597 0.4389; 0.0049 0.6702 0.7183; 0.1767 0.9186 0.6857; 0.3250 0.9970 0.9470; 0.5011 0.2514 0.9636; 0.3394 0.1622 0.1927; 0.5094 0.4248 0.2211; 0.4906 0.2418 0.4651; 0.3342 0.1673 0.7285; 0.4988 0.4153 0.7220; 0.3284 0.4992 0.0004; 0.4953 0.7449 0.9454; 0.3479 0.6714 0.2213; 0.5061 0.9069 0.1894; 0.3371 0.5007 0.4437; 0.4940 0.7597 0.4964; 0.3306 0.6642 0.7157; 0.5046 0.9218 0.7403; 0.6694 0.0024 0.9700; 0.8311 0.2471 0.9978; 0.6628 0.1659 0.2421; 0.8238 0.4295 0.2175; 0.6521 0.9953 0.4645; 0.8308 0.2588 0.4492; 0.6717 0.1674 0.6855; 0.8404 0.4135 0.7284; 0.6657 0.4993 0.9572; 0.8233 0.7481 0.9999; 0.8242 0.9069 0.2467; 0.6607 0.5045 0.4931; 0.8276 0.7431 0.4645; 0.6750 0.6697 0.7387; 0.8388 0.9166 0.7053", "B": "0.3347 0.9988 0.4686; 0.6653 0.6679 0.2171", "N": "0.9984 0.9930 0.2510; 0.1730 0.2404 0.2339; 0.9962 0.1704 0.4472; 0.1723 0.4119 0.4725; 0.0033 0.9999 0.6729; 0.1684 0.2490 0.6916; 0.0007 0.1627 0.9881; 0.1645 0.4200 0.9521; 0.0038 0.4963 0.2383; 0.1722 0.7549 0.2404; 0.0016 0.6736 0.4347; 0.1948 0.9316 0.4722; 0.9992 0.5039 0.6980; 0.1700 0.7486 0.6790; 0.9967 0.6667 0.0129; 0.1551 0.9100 0.9348; 0.3372 0.9933 0.1647; 0.4975 0.2539 0.2356; 0.3352 0.1342 0.4652; 0.5025 0.4127 0.4505; 0.3316 0.0003 0.7512; 0.4994 0.2498 0.6932; 0.3304 0.1704 0.9562; 0.5006 0.4168 0.9926; 0.3308 0.4994 0.2105; 0.5318 0.7384 0.2096; 0.3438 0.6682 0.4376; 0.4682 0.9282 0.4763; 0.3332 0.4989 0.7336; 0.4969 0.7506 0.7323; 0.3313 0.6705 0.9995; 0.5031 0.9160 0.9534; 0.6562 0.9984 0.2483; 0.8276 0.2547 0.2130; 0.6693 0.1673 0.4754; 0.8271 0.4262 0.4520; 0.6687 0.9961 0.6863; 0.8355 0.2465 0.7340; 0.6667 0.1677 0.9522; 0.8315 0.4177 0.9941; 0.6648 0.5325 0.2207; 0.8052 0.7350 0.2134; 0.6629 0.6733 0.5211; 0.8278 0.9117 0.4454; 0.6696 0.4963 0.7296; 0.8449 0.7567 0.7510; 0.6683 0.6663 0.9346; 0.8300 0.9181 0.0067"}}, "run_times": ["one route's r²SCAN+rVV10 relaxations and elastic bands in our DFT code, with starts and steps from PET-MAD (96 atoms): 1,579 s on 8 vCPUs (AMD EPYC 9755).", "a search for paths with PET-MAD, and its r²SCAN+rVV10 saddles in our DFT code, 2 runs (96 atoms): 3,034 to 4,105 s each on 16 vCPUs (AMD EPYC, Intel Xeon).", "r²SCAN+rVV10 single points in our DFT code, with a search for lower electronic states and Bader charges (96 atoms): 535 s on 8 vCPUs (Intel Xeon).", "the phases, bands and saddle relaxed again in r²SCAN, in our DFT code, with steps from PET-MAD (96 atoms): 1,200 s on 8 vCPUs (AMD EPYC).", "r²SCAN single points in our DFT code, with a search for lower electronic states (96 atoms): 111 s on 8 vCPUs (Intel Xeon).", "the phases, bands and saddle relaxed again in PBEsol, in our DFT code, with steps from PET-MAD (96 atoms): 892 s on 8 vCPUs (Intel Xeon).", "PBEsol single points in our DFT code, with a search for lower electronic states (96 atoms): 110 s on 8 vCPUs (Intel Xeon).", "the phases, bands and saddle relaxed again in LDA, in our DFT code, with steps from PET-MAD (96 atoms): 589 s on 8 vCPUs (AMD EPYC).", "LDA single points in our DFT code, with a search for lower electronic states (96 atoms): 105 s on 8 vCPUs (Intel Xeon).", "HSE06 single points in our DFT code, with a search for lower electronic states (96 atoms): 884 s on 16 vCPUs (AMD EPYC).", "r²SCAN+rVV10 single points in our DFT code, with a search for lower electronic states and Berry phases (96 atoms): 141 s on 16 vCPUs (Intel Xeon).", "r²SCAN single points in our DFT code, with a search for lower electronic states and Berry phases (96 atoms): 270 s on 8 vCPUs (Intel Xeon).", "PBEsol single points in our DFT code, with a search for lower electronic states and Berry phases (96 atoms): 232 s on 8 vCPUs (AMD EPYC).", "LDA single points in our DFT code, with a search for lower electronic states and Berry phases (96 atoms): 201 s on 8 vCPUs (Intel Xeon)."]}